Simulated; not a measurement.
{"formula": "BiMgGaS4", "space_group": "Imma", "property": "elastic stiffness", "method": {"name": "r²SCAN, from the stresses under strains of about 1% with the atoms relaxed, at 0 K", "program": "dft", "known_error": "In our tests of r²SCAN on semiconductors and insulators without moments, the bulk modulus was typically 6% from the measured one (167 crystals), and the shear modulus 4%, mostly too high (57). The strained cells have tetrahedra with Blöchl's correction."}, "notes": ["The constants are the independent ones, in Voigt's notation, with x along a and y in the plane of a and b.", "The first three moduli are a polycrystal's, as Hill's means of Reuss's and Voigt's bounds, and they give the sound speeds and the Debye temperature. The hydrostatic bulk modulus is a single crystal's, in the limit of zero pressure. The minimum conductivity is Cahill's estimate of what vibrations alone would carry in the same solid fully disordered, at high temperature, and isn't the crystal's.", "An elastically stable crystal can still have unstable vibrations.", "The values leave out spin–orbit coupling.", "The remaining notes are on the crystal's structure and ground state.", "Without spin–orbit coupling, the gap in r²SCAN of a compound of Pb, Bi or Po can be far wider than the real one, as it is in PbTe and Bi₂Te₃."], "structure": {"cell": {"a": 7.537, "b": 7.679, "c": 10.809}, "sites": [["Bi", "4c", 0.25, 0.25, 0.25], ["Mg", "4a", 0, 0, 0], ["Ga", "4e", 0, 0.25, 0.62], ["S", "8h", 0, 0.0153, 0.7571], ["S", "8i", 0.2393, 0.25, 0.993]], "relaxed_in": "r²SCAN", "starting_structure": "a calculated one from the Alexandria database"}, "values": {"bulk_modulus_GPa": 72.7, "shear_modulus_GPa": 31.5, "young_modulus_GPa": 82.5, "poisson_ratio": 0.31, "elastically_stable": true, "elastic_constants_GPa": {"C11": 118, "C12": 43.2, "C13": 52.9, "C22": 120, "C23": 57.3, "C33": 110, "C44": 35.8, "C55": 32.6, "C66": 26.1}, "density_g_per_cm3": 4.58, "hydrostatic_bulk_modulus_GPa": 72.7, "bulk_modulus_bounds_GPa": [72.7, 72.7], "shear_modulus_bounds_GPa": [31.1, 31.8], "universal_anisotropy_index": 0.12, "bulk_over_shear_modulus": 2.31, "young_moduli_along_x_y_z_GPa": [89.7, 87.4, 72.1], "linear_compressibilities_along_x_y_z_per_TPa": [4.85, 4.46, 4.45], "longitudinal_sound_speed_km_per_s": 5.0, "transverse_sound_speed_km_per_s": 2.62, "mean_sound_speed_km_per_s": 2.93, "debye_temperature_K": 310, "minimum_lattice_thermal_conductivity_W_per_m_K": 0.72}, "ground_state": {"method": "r²SCAN", "program": "dft", "energy_above_hull_meV_per_atom": 87, "magnetic_order": "none"}, "run_times": {"this_property": ["r²SCAN relaxation in a fixed cell for the elastic constants, 6 runs (14 atoms, 9×9×9 k-mesh): from 27 s (5 steps) to 39 s (4 steps) on 16 vCPUs (AMD EPYC), summing to 3.2 min."]}}